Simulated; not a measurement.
{"formula": "CsBa2Ti2F11", "space_group": "I-4m2", "property": "band gap", "method": {"name": "HSE06, without phonons or spin–orbit coupling", "program": "dft", "known_error": "In our tests on 44 magnetic insulators of 3d metals, HSE06 missed the measured gap, mostly an edge of absorption, by 0.7 eV on average, and was usually too wide."}, "notes": ["The least direct gap is taken within one spin.", "Excitations within a partly filled d shell can absorb light far below this gap.", "Coordinates of k are in the reciprocal axes of the conventional cell.", "The remaining notes are on the crystal's structure and ground state.", "r²SCAN+U can choose the wrong magnetic order, or give one to a crystal that really has none.", "A U can give moments to a compound with one d electron that really has none, as it does the metal SrVO₃, and VO₂, whose ions really pair.", "With a U, an order of the d orbitals can distort a crystal far more than it really does."], "caution": "The crystal's structure or ground state is in some doubt; see the notes after the results.", "values": {"band_gap_eV": 3.24, "gap_type": "indirect, but nearly direct", "valence_top_at": "zone-boundary point k = (0.5, 0.5, 0)", "conduction_bottom_at": "zone-boundary point k = (0, 0, 1)", "least_direct_gap_eV": 3.26, "least_direct_gap_at": "zone-boundary point k = (0, 0, 1)", "sizes_of_the_largest_moments_within_atomic_spheres_μB": {"Ti": 0.72}}, "structure": {"cell": {"a": 5.967, "c": 16.048}, "sites": [["Cs", "2a", 0, 0, 0], ["Ba", "2c", 0, 0.5, 0.25], ["Ba", "2d", 0, 0.5, 0.75], ["Ti", "4e", 0, 0, 0.3762], ["F", "2b", 0, 0, 0.5], ["F", "4e", 0, 0, 0.2515], ["F", "16j", 0.2276, 0.2343, 0.3642]], "relaxed_in": "r²SCAN+U (U = 1.4 eV on Ti)", "starting_structure": "a calculated one, made by putting other elements into a structure from the Materials Project or the Crystallography Open Database and relaxing it with the learned potential PET-OMat"}, "ground_state": {"method": "r²SCAN+U", "program": "dft", "energy_above_hull_meV_per_atom": 13, "band_gap_eV": 1.97, "magnetic_order": "ferromagnetic", "kind_of_order_is_decided_in_this_method": false}, "notes_on_the_results": {"notes": ["Both edges belong to the majority spin.", "The remaining notes are on the crystal's structure and ground state.", "The crystal's structure is within 0.1 Å of space group I4/mmm.", "The crystal's relaxation began in space group I4/mmm with 16 atoms in the primitive cell, and didn't keep that symmetry.", "The magnetic order is undecided, since the lowest states are too close to rank with confidence."]}, "run_times": {"this_property": ["HSE06 single point with band energies (16 atoms, 32 k-points, bands at 4 k-points, spin-polarised): 36 s on 16 vCPUs (AMD EPYC)."]}}